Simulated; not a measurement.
{"formula": "V2AuGa", "space_group": "P4/mmm", "property": "optical response and colour of a metal", "method": {"name": "r²SCAN", "program": "dft", "known_error": "In our tests on 21 metals, its reflectance near 633 nm missed the measured one by 4 percentage points in the median, but by 19 to 28 in copper, TiN and AuAl₂, and in an earlier test by 38 in VN."}, "notes": ["The spectrum is that of independent particles, without local fields or spin–orbit coupling. The free electrons' damping isn't calculated, but taken as 0.1 eV. The transitions between bands are smeared by 0.1 eV, and their lifetimes, which would smooth peaks and dips, are left out.", "A reflectance is a flat surface's at normal incidence, and the colour is that of its mirror reflection in daylight. They and ε are means over polarisations. The film is free-standing and has that mean ε, and the sunlight is AM1.5G. The sphere is far smaller than the wavelength, and a value for a range is a mean over photon energy. The dip is the lowest clear local minimum from 390 to 750 nm, and its place is only rough.", "r²SCAN puts the filled d bands of Au too high, so any transitions from them begin too low, in a true metal by some tenths of an eV. These are the figures of the magnetic order that is given, and can change much with that order. The plasma energy and colour can be far off if the moments are false.", "The lowest plasmon is taken as the first energy at which ε₁ rises through zero with an ε₂ under 2, or under 5 if that zero is sharp. The strongest peak of energy loss can lie far higher. Over 8 eV ε₁ often grazes zero, so the plasmon can be many eV wide, and another zero could have counted. Its energy hasn't been tested against measurement.", "The remaining notes are on the crystal's structure and ground state.", "r²SCAN can give a metal moments that are too large, or that the real one lacks, and can choose the wrong order.", "r²SCAN's large moments on V made several metals' volumes over 5% too large in our tests."], "structure": {"cell": {"a": 3.784, "c": 4.185}, "sites": [["V", "2e", 0, 0.5, 0.5], ["Au", "1a", 0, 0, 0], ["Ga", "1c", 0.5, 0.5, 0]], "relaxed_in": "r²SCAN", "starting_structure": "a calculated one from the Alexandria database"}, "values": {"unscreened_plasma_energy_of_free_electrons_eV": 4.13, "least_unscreened_plasma_energy_over_polarisations_eV": 3.07, "polarisation_of_plasmon_and_onset": "across c", "lowest_plasmon_eV": 14.38, "interband_onset_eV": null, "reflectance_percent": {"450 nm": 54, "550 nm": 49, "633 nm": 46, "650 nm": 46}, "permittivity_at_633_nm": {"ε1": 11, "ε2": 18}, "dip_in_reflectance": {"wavelength_nm": 670, "reflectance_percent": 45}, "interband_ε2": {"0.5 eV": 37, "0.75 eV": 24, "1 eV": 17, "1.25 eV": 20, "1.5 eV": 19, "2 eV": 18, "3 eV": 20, "5 eV": 9.1}, "colour_CIELAB": {"L*": 75, "a*": 0, "b*": -4, "C*": 4}, "sunlight_absorbed_by_an_opaque_piece_percent": 48, "daylight_through_a_10_nm_film_percent": 21, "width_of_hyperbolic_range_eV": 0.0, "absorption_of_a_small_sphere_in_water_um2_per_um3": {"400 to 700 nm": 10, "700 to 1350 nm": 6.2}, "mean_interband_ε2_from_800_to_2500_nm": 22}, "ground_state": {"method": "r²SCAN", "program": "dft", "energy_above_hull_meV_per_atom": 0, "magnetic_order": "antiferromagnetic"}, "notes_on_the_results": {"notes": ["The free electrons' plasma energy is 4.13 eV (4.6 across c and 3.1 along c). The plasmon is given for light polarised across c, where the crystal conducts best. That polarisation's ε₁ first rises through zero at 0.95 eV, but with an ε₂ of 16 that is too damped to count as a plasmon. The lowest zero that is sharp, or has little loss, is the plasmon at 14.38 eV.", "Up to 8 eV, the mean ε₂ of the transitions between bands has a local peak of 23 at 2.8 eV. For light polarised across c, the ε₂ of the transitions between bands is already over 1 at 0.3 eV, the lowest energy that is looked at, so no onset is given. A clear window, in which it stays under 1 just above the plasmon, is looked for only where the plasmon lies under 5 eV.", "At 633 nm, depending on the polarisation, it reflects 48% across c and 43% along c, a contrast of 5 points.", "The absorption of a small sphere of it in water has no strong, clear peak between 0.5 and 5 eV, but rises to 49 μm² per μm³ by 5 eV. The sphere's plasmon needs ε₁ near −3.5 and a small ε₂.", "From 5.34 eV to 6.31 eV, ε₁ is negative for one polarisation and positive for another, and that is the widest of several such stretches. But to count as hyperbolic it has to be larger in size than ε₂ in both, and no such range is 0.05 eV wide. Within that stretch it comes nearest at 5.52 eV, where ε is −2.7 + 12i across c and 1.9 + 8.3i along c."]}, "run_times": {"this_property": ["r²SCAN single point with independent-particle optics (8 atoms, 726 k-points, 363-point k-mesh for the optics, 117 bands, k·p interpolation between the k-points, spin-polarised): 2.3 min on 4 vCPUs (AMD EPYC)."]}}